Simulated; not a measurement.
{"material": "amorphous Al₀.₆Si₀.₄N₁.₁₃ on Si", "family": "amorphous insulators on silicon, germanium and other cubic channels", "design": {"channel": "Si", "host": "Al", "guest": "Si", "share": 0.4, "nitrogen": 1}, "what": "one periodic stack of amorphous Al₀.₆Si₀.₄N₁.₁₃ and Si(001), with two interfaces", "formula": "Al46N98Si119", "method": "A stack is periodic, with two abrupt interfaces on Si(001), and has no native oxide, interlayer, hydrogen or fixed charge. The insulator has just enough extra anions to take the electrons of the faces' cut bonds. The insulator was melted and quenched between the faces by the learned potential PET-MAD, with every mass set to 25 u, under restraints that keep the channel whole, its back bonds free of anions, the anions apart and the film unpolarised. Then r²SCAN relaxed it for up to about eight steps at one k-point, with the channel's inner planes held, and lined up the two sides by the potentials at their atoms. The insulator's edges are medians over 6 cells of the glass alone, which PET-MAD quenched and r²SCAN relaxed. They are from PBE0 with 1/ε∞ of exact exchange, in one snapshot of PET-MAD's zero-point and 300 K vibrations. The channel's edges are HSE06's at r²SCAN's lattice, with the valence edge raised as spin–orbit coupling raises r²SCAN's. The code is our DFT code, but for the channel's lattice and spin–orbit shift and the glass's ε∞, which are VASP's.", "check_against_measurements": {"summary": "This method failed its check, against internal photoemission from one group on 12 channels and photoemission from seven groups on silicon. Between channels, a change in the insulator's conduction edge over the channel's valence edge was 0.68 eV off (root mean square), where 0.5 was allowed and predicting no change gives 0.70. A change of insulator was 0.69 eV off for electrons, against 0.64, and 0.87 for holes, against 0.92. Without silica, both were about twice as far off as predicting no change. Against internal photoemission, the conduction edges of insulators other than silica lay 0.5 eV too low on silicon, on average, and 0.5 eV too high on germanium. Barriers for holes were 0.7 eV too high on average, and Al₂O₃'s and HfO₂'s on silicon 0.9 to 2.3 eV too high. Nine of the alloy channels weren't compared, SiGe among them. The channel's gap, which the barrier for electrons subtracts, is unchecked, as are the density, the permittivity and the bonds.", "properties": {}}, "caveats": ["The potential feels no long-range field, and it sets where the ions near the interface end up, and so the interface's dipole. Melting eight pairs again in r²SCAN moved their mean barriers by up to 0.7 eV, and the standard errors leave that out.", "A stack has a gap if r²SCAN gives it over 0.3 eV at its one k-point. The others are averaged in, and the mean is unsound if they are the majority.", "By our own rule, a cell is partly crystallised if its cations' strongest Bragg peak is over half a perfect crystal's. Glassy ones have 0.15 to 0.4 of it, and some lie between.", "The hybrid's gaps of these glasses can miss those of real films by about 2 eV either way. Silica's is 9.9 eV against a measured 8.9 (Afanas'ev and Stesmans, 2000)."], "why_null": "On silicon, melts by this potential put the conduction edges of Al₂O₃, AlN and ZrO₂ 0.9 to 1.7 eV below those from internal photoemission, so such melts' barriers are left null where the cations are mostly Al or mostly Zr.", "against_photoemission": "This very pair wasn't compared. In the check's AlN on Si, the insulator's conduction edge over the channel's valence edge is 1.70 eV below one group's measured value, and the barrier for holes is 0.53 eV below what follows from that group's gap of the insulator. This design may miss by another amount.", "this_stack": {"electron_barrier_ev": null, "hole_barrier_ev": null, "r2scan_gap_at_one_k_point_ev": 1.061}, "mean_of_all_stacks": {"electron_barrier_ev": null, "hole_barrier_ev": null, "percent_with_a_gap": 30.0}, "partly_crystallised": false, "strongest_bragg_peak_of_the_cations": 0.13, "mean_atom_of_the_channel_faces": {"bonds_to_insulator_anions": 2.0, "bonds_to_insulator_cations": 0.375, "bonds_along_the_face": 0.0, "share_with_under_four_bonds": 0.062}, "largest_force_left_ev_angstrom": 0.102, "quench_ps": 13.8, "structure_from_learned_potential": {"lattice_angstrom": [[10.88, 0.0, 0.0], [0.0, 10.88, 0.0], [0.0, 0.0, 32.977]], "sites_fractional": [["Si", 0.9795, 0.9925, 0.404], ["Si", 0.2711, 0.2641, 0.4125], ["Si", 0.9895, 0.5283, 0.4093], ["Si", 0.2083, 0.7296, 0.4096], ["Si", 0.5215, 0.9891, 0.4228], ["Si", 0.7156, 0.2099, 0.424], ["Si", 0.4862, 0.4744, 0.4182], ["Si", 0.782, 0.7682, 0.4137], ["Si", 0.1168, 0.377, 0.3751], ["Si", 0.3787, 0.1122, 0.3737], ["Si", 0.1228, 0.877, 0.3661], ["Si", 0.3697, 0.6165, 0.376], ["Si", 0.6283, 0.3675, 0.3768], ["Si", 0.8551, 0.1305, 0.3711], ["Si", 0.6273, 0.8691, 0.3746], ["Si", 0.8705, 0.6349, 0.3648], ["Si", 0.9957, 0.2507, 0.332], ["Si", 0.2532, 0.0021, 0.3291], ["Si", 0.9996, 0.7531, 0.3262], ["Si", 0.246, 0.497, 0.3317], ["Si", 0.5028, 0.2456, 0.3327], ["Si", 0.7442, 0.9954, 0.3301], ["Si", 0.4957, 0.7458, 0.3335], ["Si", 0.7448, 0.495, 0.331], ["Si", 0.125, 0.125, 0.2887], ["Si", 0.375, 0.375, 0.2887], ["Si", 0.125, 0.625, 0.2887], ["Si", 0.375, 0.875, 0.2887], ["Si", 0.625, 0.125, 0.2887], ["Si", 0.875, 0.375, 0.2887], ["Si", 0.625, 0.625, 0.2887], ["Si", 0.875, 0.875, 0.2887], ["Si", 0.0, 0.0, 0.2474], ["Si", 0.25, 0.25, 0.2474], ["Si", 0.0, 0.5, 0.2474], ["Si", 0.25, 0.75, 0.2474], ["Si", 0.5, 0.0, 0.2474], ["Si", 0.75, 0.25, 0.2474], ["Si", 0.5, 0.5, 0.2474], ["Si", 0.75, 0.75, 0.2474], ["Si", 0.125, 0.375, 0.2062], ["Si", 0.375, 0.125, 0.2062], ["Si", 0.125, 0.875, 0.2062], ["Si", 0.375, 0.625, 0.2062], ["Si", 0.625, 0.375, 0.2062], ["Si", 0.875, 0.125, 0.2062], ["Si", 0.625, 0.875, 0.2062], ["Si", 0.875, 0.625, 0.2062], ["Si", 0.0, 0.25, 0.165], ["Si", 0.25, 0.0, 0.165], ["Si", 0.0, 0.75, 0.165], ["Si", 0.25, 0.5, 0.165], ["Si", 0.5, 0.25, 0.165], ["Si", 0.75, 0.0, 0.165], ["Si", 0.5, 0.75, 0.165], ["Si", 0.75, 0.5, 0.165], ["Si", 0.125, 0.125, 0.1237], ["Si", 0.375, 0.375, 0.1237], ["Si", 0.125, 0.625, 0.1237], ["Si", 0.375, 0.875, 0.1237], ["Si", 0.625, 0.125, 0.1237], ["Si", 0.875, 0.375, 0.1237], ["Si", 0.625, 0.625, 0.1237], ["Si", 0.875, 0.875, 0.1237], ["Si", 0.9952, 0.0014, 0.0827], ["Si", 0.2501, 0.2591, 0.0807], ["Si", 0.9965, 0.5107, 0.0797], ["Si", 0.2431, 0.7597, 0.0846], ["Si", 0.4979, 0.0047, 0.0817], ["Si", 0.7467, 0.2526, 0.0814], ["Si", 0.5046, 0.4907, 0.0812], ["Si", 0.7559, 0.7502, 0.0811], ["Si", 0.132, 0.3968, 0.0388], ["Si", 0.3816, 0.1377, 0.0392], ["Si", 0.1282, 0.8903, 0.0414], ["Si", 0.3752, 0.6331, 0.0495], ["Si", 0.6319, 0.3704, 0.0341], ["Si", 0.8703, 0.1258, 0.0413], ["Si", 0.6389, 0.8897, 0.0432], ["Si", 0.8794, 0.6382, 0.0333], ["Si", 0.0011, 0.2555, 0.006], ["Si", 0.2224, 0.0505, 0.0013], ["Si", 0.042, 0.7507, 0.9945], ["Si", 0.2527, 0.5532, 0.9976], ["Si", 0.5302, 0.2158, 0.9909], ["Si", 0.7432, 0.0154, 0.9946], ["Si", 0.5162, 0.7457, 0.0126], ["Si", 0.7258, 0.5323, 0.9926], ["Al", 0.6857, 0.7694, 0.66], ["N", 0.0796, 0.1123, 0.9052], ["N", 0.2357, 0.1662, 0.4537], ["Si", 0.1902, 0.0479, 0.781], ["N", 0.6663, 0.0272, 0.8713], ["Al", 0.9124, 0.0313, 0.7405], ["Al", 0.1521, 0.7082, 0.922], ["Al", 0.6254, 0.1393, 0.7598], ["Al", 0.2498, 0.3567, 0.6808], ["N", 0.2544, 0.9776, 0.5153], ["Al", 0.4007, 0.7196, 0.6353], ["N", 0.328, 0.8642, 0.6173], ["N", 0.0807, 0.0026, 0.7502], ["N", 0.791, 0.1598, 0.7477], ["Al", 0.1729, 0.5881, 0.6398], ["Al", 0.0926, 0.456, 0.8917], ["Al", 0.8396, 0.6255, 0.6122], ["N", 0.8612, 0.0126, 0.6025], ["N", 0.978, 0.809, 0.5004], ["N", 0.4044, 0.8004, 0.7629], ["N", 0.9334, 0.4038, 0.8878], ["N", 0.4071, 0.7094, 0.5244], ["N", 0.951, 0.6638, 0.8088], ["N", 0.1, 0.6226, 0.876], ["Al", 0.7967, 0.2646, 0.7906], ["Si", 0.5097, 0.028, 0.8665], ["Al", 0.9803, 0.0808, 0.6383], ["N", 0.2439, 0.1391, 0.5788], ["N", 0.5836, 0.1281, 0.4404], ["Si", 0.0881, 0.2236, 0.9386], ["N", 0.3241, 0.5888, 0.607], ["Al", 0.6162, 0.9393, 0.5113], ["Si", 0.9895, 0.7098, 0.667], ["Si", 0.3834, 0.6652, 0.7887], ["Al", 0.077, 0.1991, 0.4798], ["N", 0.6163, 0.8, 0.7115], ["N", 0.2644, 0.9849, 0.9576], ["N", 0.5913, 0.9768, 0.7716], ["Al", 0.8181, 0.2224, 0.6933], ["N", 0.0105, 0.138, 0.5316], ["Si", 0.4925, 0.289, 0.8296], ["N", 0.1399, 0.7532, 0.6595], ["N", 0.6977, 0.18, 0.6528], ["N", 0.9836, 0.9072, 0.8751], ["N", 0.8695, 0.7402, 0.5702], ["N", 0.2285, 0.8195, 0.4544], ["N", 0.6221, 0.0988, 0.9727], ["N", 0.3612, 0.526, 0.955], ["Si", 0.8758, 0.3799, 0.4759], ["Al", 0.402, 0.8099, 0.8667], ["N", 0.7731, 0.4674, 0.5069], ["Al", 0.1949, 0.9962, 0.4624], ["N", 0.0297, 0.3618, 0.4852], ["Al", 0.3684, 0.0812, 0.5425], ["Al", 0.781, 0.1584, 0.6058], ["Al", 0.2845, 0.1428, 0.6376], ["Si", 0.4863, 0.7217, 0.726], ["Si", 0.834, 0.3631, 0.9254], ["N", 0.7728, 0.6149, 0.7606], ["N", 0.1461, 0.6438, 0.9746], ["Si", 0.551, 0.294, 0.9013], ["Al", 0.1161, 0.0802, 0.7008], ["N", 0.3761, 0.3868, 0.7175], ["Al", 0.1331, 0.0264, 0.5536], ["N", 0.4467, 0.2114, 0.5162], ["Al", 0.1112, 0.4533, 0.5239], ["N", 0.3917, 0.3529, 0.434], ["N", 0.8921, 0.1937, 0.8367], ["N", 0.1236, 0.1676, 0.9865], ["Si", 0.7324, 0.5494, 0.4633], ["N", 0.4312, 0.7689, 0.9682], ["Si", 0.7044, 0.4615, 0.6516], ["N", 0.9428, 0.2359, 0.6189], ["N", 0.4797, 0.5761, 0.7552], ["Al", 0.6443, 0.9923, 0.9254], ["N", 0.5273, 0.1746, 0.7169], ["Al", 0.5198, 0.7844, 0.5623], ["N", 0.5553, 0.8037, 0.6205], ["Al", 0.1101, 0.5705, 0.8209], ["N", 0.4964, 0.9672, 0.5588], ["Al", 0.9425, 0.4106, 0.6245], ["Al", 0.1437, 0.6021, 0.726], ["N", 0.0747, 0.877, 0.5856], ["N", 0.4517, 0.0771, 0.6401], ["N", 0.873, 0.8028, 0.6486], ["N", 0.433, 0.6583, 0.8376], ["N", 0.3622, 0.3153, 0.8002], ["N", 0.3365, 0.0554, 0.764], ["Si", 0.9144, 0.9296, 0.474], ["Al", 0.4339, 0.4402, 0.6143], ["N", 0.5714, 0.5525, 0.455], ["N", 0.4858, 0.931, 0.9094], ["Si", 0.1763, 0.8787, 0.6293], ["N", 0.1437, 0.0215, 0.648], ["Si", 0.4372, 0.9467, 0.7821], ["Al", 0.1031, 0.7128, 0.4778], ["N", 0.5477, 0.4469, 0.6583], ["N", 0.7691, 0.5016, 0.9422], ["N", 0.7421, 0.6122, 0.6641], ["Al", 0.2182, 0.27, 0.8263], ["N", 0.7862, 0.9759, 0.5019], ["N", 0.8356, 0.728, 0.8994], ["Si", 0.8933, 0.8611, 0.9208], ["N", 0.1514, 0.1188, 0.8234], ["Si", 0.9494, 0.3461, 0.8407], ["Si", 0.5458, 0.5633, 0.8593], ["Al", 0.8256, 0.5491, 0.711], ["Al", 0.2143, 0.3115, 0.5818], ["N", 0.5699, 0.6273, 0.9067], ["N", 0.3067, 0.3282, 0.6282], ["N", 0.5, 0.8943, 0.4677], ["Al", 0.3683, 0.1984, 0.7317], ["N", 0.8579, 0.4818, 0.4364], ["N", 0.1065, 0.3949, 0.8344], ["N", 0.0295, 0.8274, 0.9471], ["N", 0.6425, 0.7742, 0.5276], ["N", 0.0252, 0.0376, 0.4556], ["Al", 0.7343, 0.1719, 0.8606], ["N", 0.5041, 0.41, 0.866], ["Al", 0.013, 0.0743, 0.8564], ["N", 0.8107, 0.2371, 0.4655], ["Al", 0.3, 0.5988, 0.5495], ["Al", 0.4435, 0.2138, 0.4618], ["N", 0.2368, 0.195, 0.696], ["N", 0.8167, 0.3957, 0.6853], ["Si", 0.9608, 0.2513, 0.5663], ["N", 0.4728, 0.1853, 0.8695], ["Al", 0.3484, 0.8453, 0.4952], ["N", 0.7779, 0.4617, 0.6035], ["Al", 0.5561, 0.7077, 0.4833], ["Si", 0.4639, 0.5034, 0.6993], ["Si", 0.5584, 0.1479, 0.6689], ["N", 0.7088, 0.2796, 0.9044], ["N", 0.8818, 0.8845, 0.4253], ["N", 0.5974, 0.6248, 0.9889], ["Si", 0.8071, 0.5558, 0.8077], ["N", 0.1648, 0.4963, 0.6862], ["N", 0.9473, 0.2933, 0.9571], ["Si", 0.734, 0.6113, 0.902], ["Si", 0.4638, 0.9459, 0.6118], ["Al", 0.9625, 0.7392, 0.8607], ["Si", 0.427, 0.3498, 0.536], ["N", 0.9474, 0.1082, 0.6914], ["Al", 0.0341, 0.7464, 0.5507], ["Si", 0.3374, 0.3807, 0.9402], ["N", 0.7887, 0.9387, 0.9504], ["N", 0.8373, 0.8741, 0.7549], ["N", 0.1356, 0.6267, 0.5278], ["Si", 0.6839, 0.8804, 0.7484], ["N", 0.4643, 0.2914, 0.9465], ["N", 0.7504, 0.7081, 0.462], ["N", 0.9784, 0.6637, 0.7196], ["N", 0.4261, 0.941, 0.8331], ["Si", 0.3656, 0.8832, 0.9395], ["N", 0.0961, 0.63, 0.4303], ["N", 0.2856, 0.4181, 0.5386], ["N", 0.2686, 0.8164, 0.9029], ["N", 0.2335, 0.5887, 0.7787], ["Al", 0.7074, 0.4007, 0.5551], ["Al", 0.3536, 0.4498, 0.7669], ["Al", 0.1331, 0.9551, 0.9193], ["N", 0.1941, 0.3502, 0.9245], ["Si", 0.4892, 0.6292, 0.9506], ["Si", 0.8912, 0.7229, 0.7612], ["N", 0.707, 0.5714, 0.8489], ["N", 0.4199, 0.6523, 0.6858], ["N", 0.6303, 0.2436, 0.8071], ["N", 0.0539, 0.3807, 0.5724], ["Al", 0.8287, 0.1381, 0.5117], ["N", 0.8661, 0.4122, 0.8022], ["Al", 0.8045, 0.7672, 0.5169], ["N", 0.5323, 0.4128, 0.5662], ["N", 0.9947, 0.5792, 0.6325], ["N", 0.7939, 0.243, 0.5552], ["Si", 0.9064, 0.8691, 0.6015]]}, "structure_after_r2scan": {"lattice_angstrom": [[10.88, 0.0, 0.0], [0.0, 10.88, 0.0], [0.0, 0.0, 32.977]], "sites_fractional": [["Si", 0.9811, 0.9839, 0.4037], ["Si", 0.2702, 0.2593, 0.4126], ["Si", 0.9911, 0.5225, 0.4084], ["Si", 0.2107, 0.7227, 0.4091], ["Si", 0.5219, 0.9843, 0.423], ["Si", 0.7199, 0.2036, 0.4231], ["Si", 0.4875, 0.4676, 0.4182], ["Si", 0.7804, 0.7622, 0.4131], ["Si", 0.1159, 0.372, 0.3756], ["Si", 0.3771, 0.1101, 0.3734], ["Si", 0.1258, 0.8722, 0.3663], ["Si", 0.3718, 0.612, 0.3765], ["Si", 0.6302, 0.3627, 0.3772], ["Si", 0.8578, 0.1246, 0.3714], ["Si", 0.6261, 0.8654, 0.3746], ["Si", 0.8711, 0.6304, 0.3648], ["Si", 0.995, 0.2481, 0.3317], ["Si", 0.2525, 0.0002, 0.3288], ["Si", 0.9983, 0.7515, 0.3262], ["Si", 0.2454, 0.4947, 0.3319], ["Si", 0.5029, 0.2434, 0.3325], ["Si", 0.744, 0.9927, 0.3299], ["Si", 0.4946, 0.7432, 0.333], ["Si", 0.7438, 0.4923, 0.3307], ["Si", 0.125, 0.125, 0.2887], ["Si", 0.375, 0.375, 0.2887], ["Si", 0.125, 0.625, 0.2887], ["Si", 0.375, 0.875, 0.2887], ["Si", 0.625, 0.125, 0.2887], ["Si", 0.875, 0.375, 0.2887], ["Si", 0.625, 0.625, 0.2887], ["Si", 0.875, 0.875, 0.2887], ["Si", 0.0, 0.0, 0.2474], ["Si", 0.25, 0.25, 0.2474], ["Si", 0.0, 0.5, 0.2474], ["Si", 0.25, 0.75, 0.2474], ["Si", 0.5, 0.0, 0.2474], ["Si", 0.75, 0.25, 0.2474], ["Si", 0.5, 0.5, 0.2474], ["Si", 0.75, 0.75, 0.2474], ["Si", 0.125, 0.375, 0.2062], ["Si", 0.375, 0.125, 0.2062], ["Si", 0.125, 0.875, 0.2062], ["Si", 0.375, 0.625, 0.2062], ["Si", 0.625, 0.375, 0.2062], ["Si", 0.875, 0.125, 0.2062], ["Si", 0.625, 0.875, 0.2062], ["Si", 0.875, 0.625, 0.2062], ["Si", 0.0, 0.25, 0.165], ["Si", 0.25, 0.0, 0.165], ["Si", 0.0, 0.75, 0.165], ["Si", 0.25, 0.5, 0.165], ["Si", 0.5, 0.25, 0.165], ["Si", 0.75, 0.0, 0.165], ["Si", 0.5, 0.75, 0.165], ["Si", 0.75, 0.5, 0.165], ["Si", 0.125, 0.125, 0.1237], ["Si", 0.375, 0.375, 0.1237], ["Si", 0.125, 0.625, 0.1237], ["Si", 0.375, 0.875, 0.1237], ["Si", 0.625, 0.125, 0.1237], ["Si", 0.875, 0.375, 0.1237], ["Si", 0.625, 0.625, 0.1237], ["Si", 0.875, 0.875, 0.1237], ["Si", 0.9968, 0.9993, 0.0829], ["Si", 0.2519, 0.2568, 0.0808], ["Si", 0.999, 0.5092, 0.0797], ["Si", 0.2443, 0.7581, 0.0848], ["Si", 0.4993, 0.0033, 0.0819], ["Si", 0.7483, 0.2504, 0.0815], ["Si", 0.5057, 0.4887, 0.0814], ["Si", 0.7566, 0.7488, 0.0813], ["Si", 0.1352, 0.3939, 0.0387], ["Si", 0.3829, 0.1348, 0.0389], ["Si", 0.1294, 0.8876, 0.0413], ["Si", 0.3767, 0.6309, 0.0498], ["Si", 0.6336, 0.3669, 0.0338], ["Si", 0.8725, 0.1234, 0.0414], ["Si", 0.6396, 0.8873, 0.0431], ["Si", 0.8811, 0.6366, 0.0333], ["Si", 0.0049, 0.2518, 0.0063], ["Si", 0.2252, 0.0453, 0.0017], ["Si", 0.0438, 0.7474, 0.9948], ["Si", 0.2547, 0.5497, 0.9979], ["Si", 0.5329, 0.2114, 0.9913], ["Si", 0.7457, 0.0113, 0.995], ["Si", 0.5182, 0.7417, 0.0129], ["Si", 0.7284, 0.5284, 0.9935], ["Al", 0.6883, 0.758, 0.6599], ["N", 0.083, 0.1052, 0.905], ["N", 0.2373, 0.1587, 0.4537], ["Si", 0.1944, 0.0413, 0.781], ["N", 0.6692, 0.0194, 0.872], ["Al", 0.917, 0.0217, 0.7411], ["Al", 0.154, 0.7027, 0.9223], ["Al", 0.6289, 0.1284, 0.7605], ["Al", 0.254, 0.3449, 0.6808], ["N", 0.258, 0.9684, 0.5148], ["Al", 0.404, 0.7087, 0.6349], ["N", 0.3304, 0.8534, 0.6176], ["N", 0.0855, 0.9925, 0.7504], ["N", 0.795, 0.1471, 0.7488], ["Al", 0.1773, 0.5767, 0.6402], ["Al", 0.0927, 0.4496, 0.8925], ["Al", 0.8421, 0.6146, 0.6127], ["N", 0.8673, 0.0016, 0.6034], ["N", 0.9792, 0.7977, 0.5003], ["N", 0.4075, 0.7901, 0.7627], ["N", 0.9331, 0.399, 0.8877], ["N", 0.4083, 0.7009, 0.525], ["N", 0.9536, 0.6548, 0.8088], ["N", 0.1012, 0.6161, 0.8763], ["Al", 0.7986, 0.2549, 0.7912], ["Si", 0.5129, 0.0196, 0.8667], ["Al", 0.9838, 0.0725, 0.639], ["N", 0.2465, 0.1281, 0.5789], ["N", 0.5876, 0.122, 0.4405], ["Si", 0.0904, 0.2169, 0.9386], ["N", 0.3265, 0.5777, 0.6072], ["Al", 0.6182, 0.9301, 0.5114], ["Si", 0.9933, 0.6969, 0.6671], ["Si", 0.3868, 0.6548, 0.7886], ["Al", 0.0767, 0.1887, 0.4787], ["N", 0.619, 0.7903, 0.7112], ["N", 0.2663, 0.9784, 0.9576], ["N", 0.595, 0.9653, 0.7714], ["Al", 0.8191, 0.2112, 0.6947], ["N", 0.0139, 0.127, 0.5311], ["Si", 0.4955, 0.2807, 0.8297], ["N", 0.1426, 0.7424, 0.6592], ["N", 0.7029, 0.163, 0.6532], ["N", 0.9841, 0.9003, 0.8747], ["N", 0.8718, 0.7295, 0.5706], ["N", 0.2309, 0.8109, 0.4544], ["N", 0.6243, 0.0936, 0.9728], ["N", 0.3625, 0.5197, 0.9557], ["Si", 0.8788, 0.3713, 0.4758], ["Al", 0.4059, 0.8018, 0.8673], ["N", 0.7747, 0.4574, 0.507], ["Al", 0.1991, 0.9876, 0.4613], ["N", 0.0322, 0.3517, 0.4855], ["Al", 0.3711, 0.0716, 0.5422], ["Al", 0.7866, 0.147, 0.6059], ["Al", 0.2871, 0.1324, 0.6374], ["Si", 0.4892, 0.7117, 0.7257], ["Si", 0.8357, 0.3573, 0.9259], ["N", 0.7735, 0.608, 0.7609], ["N", 0.1474, 0.6396, 0.9749], ["Si", 0.5523, 0.2873, 0.9018], ["Al", 0.1202, 0.0683, 0.7008], ["N", 0.381, 0.3738, 0.7176], ["Al", 0.1364, 0.0161, 0.5528], ["N", 0.4479, 0.2016, 0.5156], ["Al", 0.115, 0.4436, 0.5231], ["N", 0.3918, 0.3467, 0.4347], ["N", 0.894, 0.1867, 0.8371], ["N", 0.1251, 0.1616, 0.9864], ["Si", 0.7349, 0.5412, 0.4632], ["N", 0.4334, 0.7624, 0.968], ["Si", 0.7072, 0.4499, 0.6523], ["N", 0.9469, 0.2264, 0.6183], ["N", 0.4814, 0.5652, 0.7545], ["Al", 0.6455, 0.985, 0.9263], ["N", 0.5324, 0.1623, 0.7168], ["Al", 0.5214, 0.7736, 0.5617], ["N", 0.558, 0.7934, 0.6203], ["Al", 0.1127, 0.5613, 0.8218], ["N", 0.4988, 0.958, 0.5592], ["Al", 0.9508, 0.4013, 0.6208], ["Al", 0.1451, 0.5869, 0.7273], ["N", 0.0782, 0.8654, 0.5852], ["N", 0.4547, 0.0658, 0.6402], ["N", 0.8769, 0.7899, 0.6487], ["N", 0.4369, 0.6507, 0.8373], ["N", 0.3639, 0.306, 0.801], ["N", 0.341, 0.0462, 0.764], ["Si", 0.9171, 0.9189, 0.4735], ["Al", 0.4356, 0.429, 0.6139], ["N", 0.5733, 0.5444, 0.4557], ["N", 0.4878, 0.9241, 0.9094], ["Si", 0.1784, 0.8677, 0.6289], ["N", 0.1458, 0.0103, 0.648], ["Si", 0.4412, 0.9365, 0.7821], ["Al", 0.1065, 0.7041, 0.4774], ["N", 0.5497, 0.436, 0.6581], ["N", 0.7712, 0.4959, 0.9427], ["N", 0.7456, 0.6009, 0.6641], ["Al", 0.2212, 0.2624, 0.828], ["N", 0.7891, 0.9643, 0.5024], ["N", 0.8377, 0.7215, 0.8994], ["Si", 0.8949, 0.8553, 0.9209], ["N", 0.1538, 0.1116, 0.8232], ["Si", 0.9507, 0.3391, 0.8412], ["Si", 0.5485, 0.5552, 0.8597], ["Al", 0.8245, 0.537, 0.7119], ["Al", 0.2185, 0.2996, 0.5811], ["N", 0.5719, 0.6191, 0.9068], ["N", 0.3089, 0.317, 0.628], ["N", 0.5034, 0.8861, 0.468], ["Al", 0.3731, 0.1875, 0.7308], ["N", 0.8616, 0.4754, 0.4369], ["N", 0.1078, 0.3871, 0.835], ["N", 0.0319, 0.8233, 0.9469], ["N", 0.6451, 0.766, 0.5278], ["N", 0.0278, 0.0269, 0.4556], ["Al", 0.7375, 0.1642, 0.8618], ["N", 0.5073, 0.4019, 0.8656], ["Al", 0.0152, 0.0661, 0.8567], ["N", 0.817, 0.2278, 0.4652], ["Al", 0.302, 0.5899, 0.5494], ["Al", 0.4435, 0.2036, 0.4605], ["N", 0.2408, 0.183, 0.6957], ["N", 0.8092, 0.3833, 0.6881], ["Si", 0.9645, 0.2386, 0.5654], ["N", 0.4763, 0.1771, 0.8694], ["Al", 0.351, 0.8349, 0.4949], ["N", 0.7816, 0.4497, 0.604], ["Al", 0.5637, 0.7023, 0.4818], ["Si", 0.4671, 0.4925, 0.6996], ["Si", 0.5629, 0.1342, 0.669], ["N", 0.7106, 0.2742, 0.9044], ["N", 0.8824, 0.877, 0.425], ["N", 0.6001, 0.6211, 0.9891], ["Si", 0.8086, 0.5477, 0.8079], ["N", 0.1715, 0.4856, 0.6868], ["N", 0.95, 0.2872, 0.957], ["Si", 0.7367, 0.6043, 0.9027], ["Si", 0.466, 0.9348, 0.6114], ["Al", 0.9648, 0.7317, 0.861], ["Si", 0.4302, 0.3409, 0.5346], ["N", 0.9521, 0.1003, 0.6921], ["Al", 0.0351, 0.7351, 0.5503], ["Si", 0.3376, 0.3742, 0.9408], ["N", 0.7907, 0.9328, 0.9505], ["N", 0.8417, 0.8634, 0.7539], ["N", 0.1376, 0.6164, 0.5278], ["Si", 0.6878, 0.8688, 0.7484], ["N", 0.4662, 0.2864, 0.9466], ["N", 0.7498, 0.7008, 0.4619], ["N", 0.9809, 0.6501, 0.7196], ["N", 0.4309, 0.9314, 0.8329], ["Si", 0.3671, 0.8765, 0.9398], ["N", 0.0986, 0.6229, 0.4298], ["N", 0.2885, 0.4085, 0.5384], ["N", 0.2714, 0.8095, 0.9026], ["N", 0.2364, 0.5776, 0.7788], ["Al", 0.7104, 0.3892, 0.5551], ["Al", 0.3563, 0.438, 0.7671], ["Al", 0.1362, 0.9489, 0.9199], ["N", 0.1947, 0.3436, 0.9237], ["Si", 0.4911, 0.6222, 0.9512], ["Si", 0.8943, 0.7125, 0.7612], ["N", 0.7092, 0.5651, 0.849], ["N", 0.4251, 0.6416, 0.6853], ["N", 0.6321, 0.2348, 0.8066], ["N", 0.0566, 0.3696, 0.5715], ["Al", 0.8316, 0.1274, 0.5108], ["N", 0.8673, 0.4039, 0.8022], ["Al", 0.8065, 0.7601, 0.5168], ["N", 0.5346, 0.4007, 0.5661], ["N", 0.9984, 0.5664, 0.6327], ["N", 0.7978, 0.2305, 0.5551], ["Si", 0.9111, 0.8578, 0.6019]]}, "definitions": "The barrier for holes is the channel's valence edge less the insulator's, and that for electrons is the insulator's conduction edge less the channel's. By our own rule, the glass's valence edge passes over one filled level for every 20 anions, which in oxides usually puts it 0.2 to 0.7 eV under the highest, and with nitrogen can put it further. Its conduction edge passes over up to as many empty levels that are spread over fewer than ten atoms.", "run_times": ["r²SCAN and HSE06 on the channel's crystal in our DFT code (8 atoms): 26 s on 16 vCPUs (Intel Xeon).", "melt, quench and vibrations of the glass with PET-MAD, 6 runs (143 atoms): 4,135 to 4,321 s each on 4 vCPUs (AMD EPYC).", "r²SCAN relaxation of the glass in our DFT code, 6 runs (143 atoms): 68 to 460 s each on 16 vCPUs (AMD EPYC).", "levels of the glass in our DFT code, once with HSE06 and twice with dielectric-dependent PBE0, 6 runs (143 atoms): 167 to 442 s each on 16 vCPUs (AMD EPYC, Intel Xeon).", "melt and quench of the insulator on the channel with PET-MAD, 10 runs (263 atoms): 543 to 1,493 s each on 16 vCPUs (AMD EPYC, Intel Xeon).", "r²SCAN relaxation of the stack in our DFT code, 10 runs (263 atoms): 95 to 494 s each on 16 vCPUs (AMD EPYC, Intel Xeon)."]}